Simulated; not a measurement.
{"formula": "CsHfCl14", "space_group": "P1", "property": "refractive index and optical absorption", "method": {"name": "r²SCAN+rVV10 by independent particles, moved to HSE06's gap, without excitons, local fields, phonons or spin–orbit coupling", "program": "dft", "known_error": "We have no test on magnets, and in our tests on 54 other crystals with direct gaps over 1.2 eV, it missed the refractive index measured below the gap by 3% on average."}, "notes": ["The onsets share the error of HSE06's gap. We have no test on such magnets, and in our tests on 44 magnetic insulators of 3d metals HSE06 missed the measured gap by 0.7 eV on average.", "Coordinates of k are in the reciprocal axes of the conventional cell.", "The remaining notes are on the crystal's structure and ground state.", "Where the moments lie on non-metals, the gap in r²SCAN+rVV10 can be far narrower than a hybrid functional's.", "r²SCAN+rVV10 can choose the wrong magnetic order, or give one to a crystal that really has none."], "caution": "Some of these results are doubtful; see the notes after them.", "values": {"refractive_index_at_long_wavelengths": 1.94, "electronic_permittivity": 3.81, "refractive_index_at_589_nm": 2.3, "refractive_index_at_589_nm_by_polarisation": {"at 25° from b": 1.65, "at 38° from c": 2.04, "at 17° from a": 3.08}, "birefringence_at_long_wavelengths": 0.594, "birefringence_at_589_nm": 1.434, "abbe_number": null, "onset_of_direct_absorption_at_1_per_μm_eV": 1.48, "onset_above_band_gap_eV": 0.04, "onset_of_direct_absorption_at_10_per_μm_eV": 2.05, "direct_absorption_at_589_nm_per_μm": 17, "efficiency_of_an_ideal_solar_cell_0.5_μm_thick_by_direct_absorption_percent": 27.9}, "structure": {"cell": {"a": 7.98, "b": 7.078, "c": 9.259, "alpha": 87.04, "beta": 109.45, "gamma": 101.15}, "sites": [["Cs", "1a", 0, 0, 0], ["Hf", "1a", 0.3674, 0.5976, 1.0202], ["Cl", "1a", 0.1174, 0.773, 0.5268], ["Cl", "1a", 0.2478, 0.3824, 0.7778], ["Cl", "1a", 0.4075, 0.2933, 1.1644], ["Cl", "1a", 0.3357, 0.8809, 0.8601], ["Cl", "1a", 0.4027, 0.7716, 0.2408], ["Cl", "1a", 0.4932, 0.3425, 0.472], ["Cl", "1a", 0.5595, 0.3856, 0.7001], ["Cl", "1a", 0.6684, 0.6123, 1.0122], ["Cl", "1a", 0.7961, 0.1991, 0.2629], ["Cl", "1a", 0.6024, -0.1047, 0.6677], ["Cl", "1a", 0.8178, 0.8568, 0.6111], ["Cl", "1a", 1.0675, 0.2379, 0.3522], ["Cl", "1a", 0.9384, 0.7026, 0.315], ["Cl", "1a", 1.0357, 0.5004, 0.9508]], "relaxed_in": "r²SCAN+rVV10", "starting_structure": "a calculated one from the Alexandria database"}, "ground_state": {"method": "r²SCAN+rVV10", "program": "dft", "energy_above_hull_meV_per_atom": 77, "magnetic_order": "ferromagnetic", "kind_of_order_is_decided_in_this_method": false}, "notes_on_the_results": {"notes": ["Every transition is moved up by 0.87 eV, which makes the least direct gap 1.44 eV, as in HSE06. That is also its band gap, to within 0.02 eV.", "The transition across r²SCAN+rVV10's least direct gap, at a point near k = (0.35, −0.13, 0.23), is forbidden or nearly so: its Kane energy 2|p|²/m is under 0.01 eV. No transition at that point up to 3.0 eV higher has a mean Kane energy of 1 eV.", "Some polarisation reaches 1 per μm at 1.45 eV, but from 3.00 to 3.31 eV none does, and only at 4.00 eV do they all. The first polarisation lies at 27° from c and the last at 30° from b, 81° apart. In between, the strongest absorption falls back to 0.00 per μm, at 3.14 eV.", "Up to 8 eV, the mean ε₂, smoothed by 0.1 eV, has peaks of 3.5 at 2.1 eV, 4.4 at 4.8 eV and 2.7 at 6.6 eV.", "Light of 589 nm lies above the direct gap, so the index there is the real part of a complex one, which we haven't tested and which can change fast with the wavelength. The mean index doesn't rise from 656 nm to 486, where it is 2.18 and 1.69, so it has no Abbe number.", "The mean indices, the absorption, its onsets and the efficiency are from n and k averaged over the three principal polarisations, whose permittivities are the eigenvalues of the complex tensor. The electronic permittivity is the mean of those eigenvalues in the static limit, and so needn't be the mean index squared. At 589 nm the three polarisations have indices of 1.66, 2.01 and 3.23, and coefficients 4πk/λ of 0.28, 1.2 and 51 per μm. The principal polarisations aren't all linear here, so their indices differ from those of linear ones, which give the birefringence. The onsets that are given for single polarisations are for linear ones, which needn't be these. Where the polarisations differ much, a real film or powder can be far from their mean, depending on its grains' size and orientation.", "Sunlight (AM1.5G) offers 31.5 mA/cm² above the band gap of 1.43 eV, of which a film 500 nm thick on a mirror, with no reflection at its front, absorbs 26.7. With only the radiative loss of a perfect absorber with that gap, a film's efficiency would be 27.9%. That is as uncertain as the absorption near the edge.", "The shift exceeds the gap that it corrects, so the strength of the absorption near the edge is uncertain. Where that absorption is strong, the index is uncertain too, even at long wavelengths. In a magnet one shift for all transitions is crude, and those within an ion's own shell, which colour many such crystals, are missing. Local fields would lower the index and the absorption most for light polarised perpendicular to its layers. In our tests on four layered semiconductors, that index less the one within the layers was 0.2 to 0.6 too high, so a large birefringence may be half the real one, and a small one many times too small or of the wrong sign.", "The remaining notes are on the crystal's structure and ground state.", "The crystal's relaxation moved far from the starting structure.", "The magnetic order is undecided, since the lowest states are too close to rank with confidence. The spins lie 7.1 Å or more apart and hardly couple, so they would be paramagnetic at all but the lowest temperatures."]}, "run_times": {"this_property": ["HSE06 single point with band energies (16 atoms, 18 k-points, bands at 10 k-points, spin-polarised): 2.5 min on 16 vCPUs (Intel Xeon).", "r²SCAN+rVV10 single point with independent-particle optics (16 atoms, 96 k-points, 157 bands, k·p interpolation between the k-points, spin-polarised): 72 s on 16 vCPUs (AMD EPYC).", "r²SCAN+rVV10 single point with independent-particle optics (16 atoms, 96 k-points, 1 k-point for the optics, 31 empty bands, spin-polarised): 73 s on 16 vCPUs (AMD EPYC).", "Together these used 78 vCPU-minutes."]}}